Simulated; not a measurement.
{"formula": "Ra2CdB6O12", "space_group": "R-3", "property": "spin–orbit splittings at the band edges", "method": {"name": "r²SCAN with spin–orbit coupling", "program": "dft", "known_error": "In our tests on 11 semiconductors with no atom heavier than tellurium, r²SCAN's split-off energies were typically 5% under the measured ones (in Carrier and Wei, arXiv:cond-mat/0403409), while its gaps are usually too narrow, and its spin splittings have had only one test against measurement (Sakano et al., arXiv:1205.3005)."}, "notes": ["The bands, and so the gap, were made self-consistent with spin–orbit coupling, with no atom moved.", "The crystal has an inversion, which with time reversal keeps every level twofold, so no band's spins are split.", "Coordinates of k are in the reciprocal axes of the conventional cell.", "The remaining notes are on the crystal's structure and ground state.", "Nearly all the compounds of Ra from which the hull is built are copies of like elements' compounds, so a missing competing phase is likelier than usual.", "The gap in r²SCAN is typically 20 to 30% too narrow, by our tests."], "values": {"r²SCAN_gap_without_the_coupling_eV": 4.94, "r²SCAN_gap_with_the_coupling_eV": 4.93, "valence_top_at": "near k = (0.11, 0.45, 0.67)", "conduction_bottom_at": "Γ", "valence_spin_splitting_meV": 0, "valence_spin_splitting_coefficient_α_eV_Å": 0, "conduction_spin_splitting_meV": 0, "conduction_spin_splitting_coefficient_α_eV_Å": 0}, "structure": {"cell": {"a": 7.268, "c": 17.393}, "sites": [["Ra", "6c", 0, 0, 0.2121], ["Cd", "3a", 0, 0, 0], ["B", "18f", 0.0511, 0.2172, 0.5868], ["O", "18f", 0.009, 0.7578, 0.0845], ["O", "18f", 0.0484, 0.2089, 0.4113]], "relaxed_in": "r²SCAN", "starting_structure": "a guess, made by putting other elements into another crystal's structure, with its cell estimated from like compounds, by learned potentials and a fit to DFT's volumes"}, "ground_state": {"method": "r²SCAN", "program": "dft", "energy_above_hull_meV_per_atom": 0, "magnetic_order": "none"}, "notes_on_the_results": {"notes": ["Without the coupling, neither edge is a threefold level that lies clear of the other bands, so no split-off energy is given."]}, "run_times": {"this_property": ["r²SCAN+SOC single point with band energies (21 atoms, 50 k-points, with a search for the band edges over many further k-points): 4.0 min on 16 vCPUs (AMD EPYC)."]}}